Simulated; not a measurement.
{"formula": "Ag2AuZn", "space_group": "I4/mmm", "property": "optical response and colour of a metal", "method": {"name": "r²SCAN", "program": "dft", "known_error": "In our tests on 21 metals, its reflectance near 633 nm missed the measured one by 4 percentage points in the median, but by 19 to 28 in copper, TiN and AuAl₂, and in an earlier test by 38 in VN."}, "notes": ["The spectrum is that of independent particles, without local fields or spin–orbit coupling. The free electrons' damping isn't calculated, but taken as 0.1 eV. The transitions between bands are smeared by 0.1 eV, and their lifetimes, which would smooth peaks and dips, are left out.", "A reflectance is a flat surface's at normal incidence, and the colour is that of its mirror reflection in daylight. They and ε are means over polarisations. The film is free-standing and has that mean ε, and the sunlight is AM1.5G. The sphere is far smaller than the wavelength, and a value for a range is a mean over photon energy.", "r²SCAN puts the filled d bands of Ag and Au too high, so any transitions from them begin too low, in a true metal by some tenths of an eV.", "The lowest plasmon is taken as the first energy at which ε₁ rises through zero with an ε₂ under 2, or under 5 if that zero is sharp."], "structure": {"cell": {"a": 4.234, "c": 14.684}, "sites": [["Ag", "4c", 0, 0.5, 0], ["Ag", "4e", 0, 0, 0.1315], ["Au", "4e", 0, 0, 0.3609], ["Zn", "4d", 0, 0.5, 0.25]], "relaxed_in": "r²SCAN", "starting_structure": "a calculated one from the Alexandria database"}, "values": {"unscreened_plasma_energy_of_free_electrons_eV": 8.22, "least_unscreened_plasma_energy_over_polarisations_eV": 7.6, "polarisation_of_plasmon_and_onset": "across c", "lowest_plasmon_eV": null, "interband_onset_eV": null, "reflectance_percent": {"450 nm": 71, "550 nm": 89, "633 nm": 92, "650 nm": 93}, "permittivity_at_633_nm": {"ε1": -20, "ε2": 3.9}, "interband_ε2": {"0.5 eV": 84, "0.75 eV": 54, "1 eV": 30, "1.25 eV": 14, "1.5 eV": 7.8, "2 eV": 2.8, "3 eV": 3.4, "5 eV": 3.7}, "plasmonic_quality_−ε1/ε2_at_633_nm": 5.2, "colour_CIELAB": {"L*": 95, "a*": -1, "b*": 12, "C*": 12}, "sunlight_absorbed_by_an_opaque_piece_percent": 13, "daylight_through_a_10_nm_film_percent": 47, "width_of_hyperbolic_range_eV": 0.0, "absorption_of_a_small_sphere_in_water_um2_per_um3": {"400 to 700 nm": 29, "700 to 1350 nm": 0.93}, "mean_interband_ε2_from_800_to_2500_nm": 34}, "ground_state": {"method": "r²SCAN", "program": "dft", "energy_above_hull_meV_per_atom": 11, "magnetic_order": "none"}, "notes_on_the_results": {"notes": ["The free electrons' plasma energy is 8.22 eV (8.5 across c and 7.6 along c). The plasmon is given for light polarised across c, where the crystal conducts best. That polarisation's ε₁ first rises through zero at 6.55 eV, but with an ε₂ of 2.9 that is too damped to count as a plasmon. With such a loss a zero counts only if its width is under a fifth of its energy, and this one's width is more than that energy. That polarisation has no plasmon up to 23 eV.", "Up to 8 eV, the mean ε₂ of the transitions between bands has a local peak of 5.7 at 3.9 eV. For light polarised across c, the ε₂ of the transitions between bands is already over 1 at 0.3 eV, the lowest energy that is looked at, so no onset is given.", "Between 0.5 and 5 eV, a small sphere of it in water absorbs with its most prominent peak at 3.13 eV, where its cross-section for each volume is 93 μm² per μm³ and ε is −3.5 + 3.4i for the polarisation that absorbs most. The sphere's plasmon needs ε₁ near −3.5 and a small ε₂.", "From 6.56 eV to 6.87 eV, ε₁ is negative for one polarisation and positive for another. But to count as hyperbolic it has to be larger in size than ε₂ in both, and no such range is 0.05 eV wide. Within that stretch it comes nearest at 6.71 eV, where ε is 0.13 + 2.8i across c and −0.13 + 2.5i along c."]}, "run_times": {"this_property": ["r²SCAN single point with independent-particle optics (8 atoms, 512 k-points, 112 bands, k·p interpolation between the k-points): 81 s on 4 vCPUs (AMD EPYC)."]}}